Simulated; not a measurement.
{"formula": "Ba4AuSb2", "space_group": "R-3m", "property": "orbital make-up of the electronic states", "method": {"name": "r²SCAN+rVV10, with Löwdin's projections of the states", "program": "our DFT code", "known_error": "In our tests on 61 crystals, our DFT code and VASP agreed within 0.05 eV on a centre and 1 point on a share nine times in ten, but another choice of orbitals often changes a share by 10 to 60% of itself, and typically moves a centre by 0.1 eV, or by 0.3 for an early metal's d and 0.7 for a metal's p."}, "notes": ["Our DFT code projects the states on free atoms' orbitals, made orthogonal by Löwdin's method, and our own script averages over energy, so counts and shares are approximate.", "A shell's centre is the mean energy of the middle 80% of its filled states, over all its element's atoms, and its marks are the means around their 10% and 90% points. Its count includes its share of the bonds, so a formally empty shell has one too.", "Energies are from the Fermi level, and states are counted down to −12 eV, or −17 for Ba 5p, Sb 5s and Sb 5p. A shell may have gaps between its marks, so its centre is a mean and needn't be a level. Weight in a distant band can pull a mark far out, and the centre too.", "Densities of states are of both spins, and are converged to about 5%, except beside narrow peaks and in dips. Those at the Fermi level are averaged over about 0.1 eV, so beside a steep edge they take in its tail.", "The rest of the states lies in shells that aren't named, such as most elements' outer s, or in no orbital, as between the atoms. Most metals' empty p shells aren't projected on, so their neighbours' counts and shares take in part of that weight.", "The empty d shell of Ba is projected on for the shares, and not for the counts.", "The d shell of Ba is wide enough to take in part of the neighbours' states, so its weight at the Fermi level can be too high.", "These states are calculated without spin–orbit coupling, which would split Au 5d, Ba 5p and Sb 5p."], "values": {"filled_shells": {"Ba 5p": {"electrons_per_atom": 6.0, "centre_eV": -14.69, "lower_mark_eV": -15.0, "upper_mark_eV": -14.4}, "Au 5d": {"electrons_per_atom": 9.9, "centre_eV": -4.8, "lower_mark_eV": -4.9, "upper_mark_eV": -4.7}, "Sb 5s": {"electrons_per_atom": 1.8, "centre_eV": -9.08, "lower_mark_eV": -9.5, "upper_mark_eV": -9.0}, "Sb 5p": {"electrons_per_atom": 4.8, "centre_eV": -2.24, "lower_mark_eV": -3.3, "upper_mark_eV": -1.8}}, "states_at_the_fermi_level_per_eV_per_atom": 0.57, "mean_states_per_eV_per_atom_in_ranges_from_the_fermi_level": {"−1.5 to 0 eV": 0.099, "−0.3 to 0 eV": 0.48, "0 to 0.3 eV": 0.61, "0 to 1.5 eV": 1.03}, "shares_at_the_fermi_level_percent": {"Ba 5d": 80, "Sb 5p": 4, "Sb 5s": 3, "the rest": 12}, "states_at_the_fermi_level_per_eV_per_atom_of_its_element": {"Ba 5d": 0.8, "Au 5d": 0.016, "Sb 5s": 0.069, "Sb 5p": 0.073}}, "structure": {"cell": {"a": 5.803, "c": 28.489}, "sites": [["Ba", "6c", 0, 0, 0.1214], ["Ba", "6c", 0, 0, 0.3712], ["Au", "3a", 0, 0, 0], ["Sb", "6c", 0, 0, 0.2464]], "relaxed_in": "r²SCAN+rVV10", "starting_structure": "a calculated one from the Alexandria database"}, "ground_state": {"method": "r²SCAN+rVV10", "program": "our DFT code", "energy_above_hull_meV_per_atom": 50, "magnetic_order": "none"}, "notes_on_the_results": {"notes": ["Within 1.5 eV of the Fermi level the density of states, per eV and atom and averaged over about 0.1 eV, is highest (1.61) at +1.10 eV. It stays above half of that from +0.38 to +1.38 eV. Unaveraged, it is under 0.002, as in a gap or a very light band, from about −1.39 to −0.34 eV."]}, "run_times": {"this_property": ["Our DFT code, r²SCAN+rVV10 single point with density of states, 2 runs (7 atoms, 7×7×7 k-mesh, 13×13×13 k-mesh for the density of states): 25 to 30 s each on 16 vCPUs (AMD EPYC).", "Of these, the runs added for the analysis of the shells (methods run: r²SCAN+rVV10) used 8.0 vCPU-minutes.", "Of these, the runs added for the analysis of the Fermi level (methods run: r²SCAN+rVV10) used 6.7 vCPU-minutes.", "A calculation may also rest on runs that weren't added for it."]}}